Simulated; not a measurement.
{"formula": "V3PdPt4", "space_group": "Pmmm", "property": "magnetocrystalline anisotropy and orbital moments", "method": {"name": "r²SCAN with spin–orbit coupling, in the projected form, by second variation, summed by tetrahedra, without the spins' canting", "program": "dft", "known_error": "On 20 ferromagnetic metals in our tests, given their measured structures and orders, it had the measured easy direction for 16 and the anisotropy constant within a factor of two for 10, but another order can reverse its sign. r²SCAN has no unique form for spins that can tilt. On 60 random magnets with small cells, in the DFT code but with smearing, older PAW data and coarser k-meshes, the spin–orbit part in its multicollinear form, which we trust less, differed from the projected form's by a median of 21%, and had the other sign for 6."}, "notes": ["With so heavy an element, second variation can be a third off a self-consistent result.", "The anisotropy is for 0 K, and includes the dipolar energy. We haven't tested the orbital moments against measurements.", "The remaining notes are on the crystal's structure and ground state.", "r²SCAN can give a metal moments that are too large, or that the real one lacks, and can choose the wrong order.", "r²SCAN's large moments on V made several metals' volumes over 5% too large in our tests."], "caution": "The crystal's structure or ground state is in some doubt; see the notes after the results.", "values": {"anisotropy_constant_MJ_per_m3": 1.86, "anisotropy_energy_meV_per_magnetic_atom": 0.45, "easy_axis": "b", "hard_axis": "c", "direction_is_clear_of_the_k_point_error": true, "orbital_moments_μB": {"spins along b": {"V1": 0.01, "V2": -0.002}, "spins along a": {"V1": 0.038, "V2": 0.011}}}, "structure": {"cell": {"a": 3.877, "b": 3.867, "c": 7.749}, "sites": [["V", "1a", 0, 0, 0], ["V", "2s", 0.5, 0, 0.2475], ["Pd", "1c", 0, 0, 0.5], ["Pt", "1f", 0.5, 0.5, 0], ["Pt", "1h", 0.5, 0.5, 0.5], ["Pt", "2r", 0, 0.5, 0.245]], "relaxed_in": "r²SCAN", "starting_structure": "a calculated one from the Alexandria database"}, "ground_state": {"method": "r²SCAN", "program": "dft", "energy_above_hull_meV_per_atom": 40, "magnetic_order": "antiferromagnetic"}, "notes_on_the_results": {"notes": ["In the calculated order, spins are opposed in half of the V1–V2 pairs at 2.73 Å and in none of the V2–V2 pairs at 3.84 Å. An element's sites are numbered as they come in the structure. The real crystal's pattern can be another.", "Spin–orbit coupling is added to the collinear state by second variation. In r²SCAN the spin moments within atomic spheres are V1 ±1.24, V2 ±1.69 μB.", "The easiest direction is b. Spins along a cost 0.45 meV per magnetic atom more, and along c, the hardest, 0.53. The barrier between the first two is K = 1.86 MJ/m³, to within about 0.06 from the k-points and how they are summed.", "In meV per magnetic atom, the energy along a less that along b is made of +0.45 from spin–orbit coupling in second variation with smearing, +0.00 from removing the smearing and +0.00 from the dipolar fields between the atoms (without a sample's shape). Half the change in each element's spin–orbit energy is V +0.04, Pd −0.19, Pt +0.52. That splits what two elements cause together equally between them, and would add up to the first part if second order were exact.", "Orbital moments are means over a site's atoms, projected on orthogonalised (Löwdin) atomic orbitals, in second variation, and positive where parallel to the atom's spin.", "The dipolar part is summed over the spin density of the run without spin–orbit coupling. It leaves out each atom's field on itself, taking an atom to be all the points that lie nearest to it.", "In its projected form, r²SCAN sees the spin density only along the direction that is being tested, so a tilt of the spins away from that direction has no exchange field. Symmetry lets the spins cant when they lie along some of these directions. The projected form leaves out the energy of that canting, which can exceed the whole anisotropy, and reverse its sign.", "The finest k-mesh has 1,440 points. The directions' energies are summed on it by tetrahedra, which have no smearing but converge more slowly with the k-mesh. The density, the spin and orbital moments and the elements' shares have a Gaussian smearing of 0.1 eV. The PAW data and the cutoff, of 627 eV, are the defaults of the DFT code.", "The remaining notes are on the crystal's structure and ground state.", "In its magnetic order, a distortion shifts atoms by up to 0.02 Å, which is averaged out in the structure that is given."]}, "run_times": {"this_property": ["r²SCAN single point (16 atoms, 180 k-points, spin-polarised): 1.7 min on 8 vCPUs (Intel Xeon).", "NumPy and SciPy, dipolar sum over the spin density: 10 s on 8 vCPUs (Intel Xeon).", "r²SCAN single point with force-theorem magnetic anisotropy, continued from the converged state (16 atoms, 180 k-points, 1,440-point k-mesh for the non-self-consistent bands, spin-polarised): 17 min on 8 vCPUs (Intel Xeon).", "Together these used 2.5 vCPU-hours."]}}